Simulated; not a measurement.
{"formula": "Ba2YCu4O8", "space_group": "Cmmm", "property": "a calculation that gave no result", "of": {"calculation": "magnetocrystalline anisotropy", "settings": {"functional": "r2SCAN", "self-consistent": false}}, "method": {"name": "magnetocrystalline anisotropy, for the crystal as relaxed in r²SCAN", "program": "dft"}, "notes": ["The remaining notes are on the crystal's structure and ground state.", "Without a U, r²SCAN can turn an insulating oxide or halide with moments into a metal.", "r²SCAN can give a metal moments that are too large, or that the real one lacks, and can choose the wrong order."], "caution": "The crystal's structure or ground state is in some doubt; see the notes after the results.", "structure": {"cell": {"a": 3.854, "b": 27.1, "c": 3.857}, "sites": [["Ba", "4i", 0, 0.1352, 0], ["Y", "2a", 0, 0, 0], ["Cu", "4j", 0, 0.2872, 0.5], ["Cu", "4j", 0, 0.4389, 0.5], ["O", "4i", 0, 0.4472, 0], ["O", "4j", 0, 0.0525, 0.5], ["O", "4j", 0, 0.2182, 0.5], ["O", "4j", 0, 0.3543, 0.5]], "relaxed_in": "r²SCAN", "starting_structure": "a measured one from the Crystallography Open Database"}, "ground_state": {"method": "r²SCAN", "program": "dft", "energy_above_hull_meV_per_atom": 0, "magnetic_order": "antiferromagnetic"}, "notes_on_the_results": {"notes": ["The anisotropy is not settled, since the spins' response to spin–orbit coupling could not be solved.", "The remaining notes are on the crystal's structure and ground state.", "Learned potentials relaxed some other structures of this formula and put them higher, and DFT didn't calculate them, so one may still be lower."]}, "run_times": {"this_calculation": ["r²SCAN single point with force-theorem magnetic anisotropy, stopped by an error (30 atoms, 128 k-points, spin-polarised): 2.6 min on 16 vCPUs (AMD EPYC)."]}}